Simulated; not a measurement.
{"formula": "Pr2Zn17", "space_group": "R-3m", "property": "electric field gradients and quadrupole couplings", "method": {"name": "r²SCAN", "program": "our DFT code", "known_error": "In our tests on 74 crystals, 83 quadrupole couplings of various elements lay typically 10% from the measured ones, and within 25% four times in five, though small ones can be far off."}, "notes": ["The gradients are for atoms at rest. Vzz is the tensor's principal value of largest size. A coupling is the size of eQVzz/h, for the isotope's tabulated quadrupole moment Q (Stone, IAEA, INDC(NDS)-0833, 2021). A site's number counts its element's sites in the structure's order.", "In our tests on five metals of lanthanides with 4f in the core, each relaxed in both codes, our DFT code's and VASP's gradients at atoms other than the lanthanide and Pt differed by up to a quarter, and small ones and their asymmetries by more.", "Any hyperfine field from the 4f moments of Pr is left out.", "The remaining notes are on the crystal's structure and ground state.", "Pr is calculated as trivalent, with its 4f electrons held in the core, so their moment and levels are left out. Its PAW file is pslibrary's, regenerated with an added f projector that was set by agreement with VASP."], "caution": "Some of these results are doubtful; see the notes after them.", "values": {"sites": {"Pr": {"Vzz_1e21_V_per_m2": null}, "Zn1": {"Vzz_1e21_V_per_m2": -2.85, "asymmetry": 0.0, "Vzz_axis": "along c (towards a neighbouring Zn)", "isotope": "67Zn", "quadrupole_coupling_size_MHz": 8.39, "highest_NQR_line_MHz": 2.52}, "Zn2": {"Vzz_1e21_V_per_m2": -1.48, "asymmetry": 0.29, "Vzz_axis": "at 40° to its shortest bond (to Zn)", "isotope": "67Zn", "quadrupole_coupling_size_MHz": 4.36, "highest_NQR_line_MHz": 1.28}, "Zn3": {"Vzz_1e21_V_per_m2": -3.49, "asymmetry": 0.61, "Vzz_axis": "at 51° to its shortest bond (to Zn)", "isotope": "67Zn", "quadrupole_coupling_size_MHz": 10.3, "highest_NQR_line_MHz": 2.91}, "Zn4": {"Vzz_1e21_V_per_m2": 1.24, "asymmetry": 0.16, "Vzz_axis": "at 84° to its shortest bond (to Zn)", "isotope": "67Zn", "quadrupole_coupling_size_MHz": 3.67, "highest_NQR_line_MHz": 1.1}}}, "structure": {"cell": {"a": 8.961, "c": 13.114}, "sites": [["Pr", "6c", 0, 0, 0.3358], ["Zn", "6c", 0, 0, 0.098], ["Zn", "9d", 0.5, 0, 0.5], ["Zn", "18f", 0.2906, 0, 0], ["Zn", "18h", 0.1635, 0.8365, 0.4884]], "relaxed_in": "r²SCAN", "starting_structure": "a measured one from the Crystallography Open Database"}, "ground_state": {"method": "r²SCAN", "program": "our DFT code", "energy_above_hull_meV_per_atom": 0, "magnetic_order_without_4f_moments": "none"}, "notes_on_the_results": {"notes": ["In 10²¹ V/m², Vzz comes out as −1.59 (asymmetry 0.00) at Pr. That isn't given as a value, since the 4f electrons are frozen as a round shell, which leaves out their own gradient.", "At Zn2, a coarser mesh of k-points changes the gradient by 8%."]}, "run_times": {"this_property": ["Our DFT code, r²SCAN single point with electric field gradients, 2 runs (19 atoms): 17 s (400 k-points) and 26 s (720 k-points) on 16 vCPUs (AMD EPYC)."]}}